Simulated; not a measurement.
{"formula": "C7H9LiO9S", "space_group": "P-1", "property": "relaxed structure and formation energy", "method": {"name": "r²SCAN+rVV10", "program": "dft", "known_error": "On molecular and organic crystals with hydrogen in our tests, none with a Hubbard U, it put 14 formation energies 0.1 eV per atom below their measured enthalpies, and made volumes 5% too small, on average. Its competing phases and elements may have used any of our builds. Put on one zero, their energies agreed within 0.13 meV per atom in nine of ten, but about one magnetic run in fifty ended in another state."}, "notes": ["The hull is built from a list of measured and predicted phases of these elements, in the same method. Most of those were relaxed by a learned potential and then loosely by DFT, which in a few left the potential's cell as it was.", "The formation energy leaves out zero-point energy, which matters with so much hydrogen.", "An organic compound can lie far above the hull and still keep, since its bonds change only over high barriers.", "The groups are judged by their atoms' distances, and leave out bonds to metals.", "A label such as H1 counts that element's sites, in the structure's order.", "The formation energy is relative to bcc Li, H₂ molecules, graphite, O₂ molecules and orthorhombic S₈.", "Our list of phases has no other structure of this formula, so none was compared.", "The gap in r²SCAN+rVV10 is typically 20 to 30% too narrow, by our tests."], "values": {"formation_energy_eV_per_atom": -0.886, "energy_above_hull_meV_per_atom": 110, "cohesive_energy_eV_per_atom": 4.79, "band_gap_eV": 3.23, "gap_is_direct": true, "least_direct_gap_eV": 3.23, "density_g_per_cm3": 1.86, "volume_Å3_per_atom": 9.14, "magnetic_order": "none", "covalent_groups_of_non_metals_per_formula_unit": {"H2O": 2, "C7H5O7S": 1}, "dimensions_of_bonding": 1, "is_polar": false, "nearest_neighbours_Å": {"H–O": 0.97, "H–C": 1.08, "C–O": 1.24, "C–C": 1.38, "O–S": 1.46, "Li–O": 1.98}, "neighbours": {"Li": "5 O at 1.98 to 2.26 Å", "H1, H6, H7 and H8": "1 O at 0.98 to 1.02 Å, facing 1 O at 1.53 to 1.75 Å (O–H···O 147 to 176°)", "H2, H3 and H4": "1 O at 0.97 to 0.98 Å, facing 1 O at 1.81 to 1.89 Å (O–H···O 153 to 168°)", "H5 and H9": "1 C at 1.08 Å", "C1": "2 O at 1.24 and 1.32 Å and 1 C at 1.45 Å", "C2 and C7": "1 H at 1.08 Å and 2 C at 1.38 to 1.40 Å (C–C–C 120 to 121°)", "C3": "3 C (1 at 1.40, 1 at 1.42 and 1 at 1.45 Å)", "C4": "2 C at 1.38 and 1.42 Å (120° apart) and 1 S at 1.75 Å", "C5 and C6": "1 O at 1.33 to 1.34 Å and 2 C at 1.39 to 1.42 Å", "O1 and O7": "1 H at 0.98 to 0.99 Å and 1 C at 1.32 to 1.33 Å", "O2": "2 H at 0.97 and 0.99 Å (104° apart) and 2 Li at 2.02 and 2.04 Å (Li–O–Li 95°)", "O3": "1 C at 1.24 Å", "O4 and O9": "1 S at 1.47 Å and 1 Li at 1.98 to 2.01 Å", "O5": "1 S at 1.46 Å", "O6": "2 H at 0.97 and 0.98 Å (105° apart)", "O8": "1 H at 1.02 Å, 1 C at 1.34 Å and 1 Li at 2.26 Å", "S": "3 O (1 at 1.46 and 2 at 1.47 Å) and 1 C at 1.75 Å"}, "shortest_distances_of_other_pairs_Å": {"Li–Li": 3.0}, "lowest_mixture_of_other_formulas": [{"formula": "H2O", "space_group": "R-3", "share_of_atoms": 0.444, "formation_energy_eV_per_atom": -1.067, "structure_is_from": "the Materials Project"}, {"formula": "C", "share_of_atoms": 0.213}, {"formula": "Li2SO4·H2O", "space_group": "P2_1", "share_of_atoms": 0.185, "formation_energy_eV_per_atom": -1.777, "structure_is_from": "the Materials Project"}, {"formula": "CO2", "space_group": "Pa-3", "share_of_atoms": 0.139, "formation_energy_eV_per_atom": -1.384, "structure_is_from": "the Materials Project"}, {"formula": "S", "share_of_atoms": 0.018}], "energy_above_that_mixture_meV_per_atom": 110}, "structure": {"cell": {"a": 6.556, "b": 7.146, "c": 11.551, "alpha": 83.52, "beta": 78.67, "gamma": 68.61}, "sites": [["Li", "2i", 0.2222, 0.0243, 0.4801], ["H", "2i", -0.0054, 0.0854, 0.3256], ["H", "2i", 0.0503, 0.6353, 0.8133], ["H", "2i", 0.1418, 0.7254, 0.6033], ["H", "2i", 0.0856, 0.5984, 0.3669], ["H", "2i", 0.1581, 0.3434, 0.9007], ["H", "2i", 0.2435, 0.781, 0.1306], ["H", "2i", 0.3169, 0.6133, 0.3601], ["H", "2i", 0.3591, 0.3094, 0.3429], ["H", "2i", 0.4717, 0.3896, 0.1495], ["C", "2i", 0.1192, 0.1247, 0.1018], ["C", "2i", 0.2389, 0.1842, 0.888], ["C", "2i", 0.2312, 0.0514, 0.9859], ["C", "2i", 0.3463, 0.114, 0.778], ["C", "2i", 0.3342, 0.8416, 0.9703], ["C", "2i", 0.4555, 0.9046, 0.7633], ["C", "2i", 0.4464, 0.7707, 0.8596], ["O", "2i", 0.0331, 0.3225, 0.1078], ["O", "2i", 0.056, 0.8675, 0.5931], ["O", "2i", 0.1045, 0.0094, 0.1894], ["O", "2i", 0.1962, 0.2412, 0.5812], ["O", "2i", 0.2416, 0.484, 0.6957], ["O", "2i", 0.241, 0.5376, 0.331], ["O", "2i", 0.328, 0.7066, 0.0591], ["O", "2i", 0.4355, 0.1568, 0.344], ["O", "2i", 0.4348, 0.7656, 0.4105], ["S", "2i", 0.3369, 0.2793, 0.6534]], "relaxed_in": "r²SCAN+rVV10", "before_relaxation": {"source": "a measured one from the Crystallography Open Database", "space_group": "P-1", "cell": {"a": 6.744, "b": 7.443, "c": 11.956, "alpha": 82.36, "beta": 75.55, "gamma": 65.57}, "sites": [["Li", "2i", 0.2288, 0.014, 0.4871], ["H", "2i", 0.0106, 0.0871, 0.3451], ["H", "2i", 0.0334, 0.6413, 0.83], ["H", "2i", 0.1204, 0.7393, 0.5992], ["H", "2i", 0.1408, 0.626, 0.3504], ["H", "2i", 0.1472, 0.3151, 0.8972], ["H", "2i", 0.2885, 0.7744, 0.1202], ["H", "2i", 0.3516, 0.605, 0.3525], ["H", "2i", 0.399, 0.281, 0.3421], ["H", "2i", 0.4726, 0.3601, 0.1475], ["C", "2i", 0.1184, 0.13, 0.101], ["C", "2i", 0.2222, 0.1796, 0.8881], ["C", "2i", 0.2277, 0.0529, 0.985], ["C", "2i", 0.3254, 0.1086, 0.779], ["C", "2i", 0.3431, 0.8476, 0.9708], ["C", "2i", 0.4435, 0.9016, 0.7655], ["C", "2i", 0.4501, 0.7752, 0.8614], ["O", "2i", 0.0202, 0.3257, 0.1028], ["O", "2i", 0.0428, 0.8606, 0.5892], ["O", "2i", 0.1166, 0.0242, 0.1892], ["O", "2i", 0.1842, 0.2195, 0.5895], ["O", "2i", 0.1969, 0.4671, 0.6955], ["O", "2i", 0.2758, 0.5423, 0.3431], ["O", "2i", 0.3561, 0.7158, 0.0599], ["O", "2i", 0.4554, 0.16, 0.3428], ["O", "2i", 0.4621, 0.7749, 0.4076], ["S", "2i", 0.3104, 0.2663, 0.6558]]}}, "measured": ["Measured at 295 K: a = 6.744 Å, b = 7.443 Å, c = 11.956 Å, α = 82.36°, β = 75.55° and γ = 65.57° (Ge et al., CrystEngComm, 2018; COD 7230508). The relaxed volume is 6.7% smaller. In the measured cell, the relaxed fractional coordinates put the farthest atom 0.48 Å from its measured place."], "notes_on_the_results": {"notes": ["DFT reaches this structure both by itself and after a learned potential has taken the relaxation's first steps. No distortion of lower symmetry was looked for, except any that an order of spins or orbitals brings, so the crystal may be unstable against one.", "Its volume ends 7% smaller than in the measured structure from which it began. The calculation leaves out thermal and zero-point expansion.", "Through its 5 O, Li shares an edge with 1 Li, and corners with 2 S. Through its 3 O, S shares corners with 2 Li. That count leaves out C.", "The strongest bonds, judged by their lengths, form chains and separate H₂O groups, and the shortest contact between those is H–O at 1.53 Å. Between atoms other than H it is O–O at 2.55 Å.", "No moments survive from a start with parallel spins.", "The band gap is direct, at Γ. The conduction bands are as low at the zone-boundary point k = (0, 0, 0.5), to within 0.01 eV. Here k is in the reciprocal axes of the conventional cell."]}, "run_times": {"relaxation_and_ground_state": ["The learned potential PET-MAD, first guess at the structure, which DFT may not use (54 atoms): 35 s on 4 vCPUs (AMD EPYC).", "r²SCAN+rVV10 single point, 2 runs (54 atoms, 24 k-points, spin-polarised): 13 to 14 s each on 16 vCPUs (AMD EPYC).", "r²SCAN+rVV10 relaxation, 5 runs (54 atoms): from 10 s (24 k-points, 2 steps) to 37 s (24 k-points, 16 steps) on 16 vCPUs (AMD EPYC), summing to 1.9 min.", "r²SCAN+rVV10 single point with band energies, 2 runs (54 atoms, 24 k-points): 12 s (bands at 16 k-points) and 28 s (bands at 87 k-points) on 16 vCPUs (AMD EPYC).", "Together these used 51 vCPU-minutes."]}}